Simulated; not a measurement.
{"formula": "C6H13Cl2CoN5O4", "space_group": "P-1", "property": "electric field gradients and quadrupole couplings", "method": {"name": "r²SCAN+rVV10", "program": "dft", "known_error": "In our tests on 74 crystals, none a known magnet or with a U, 83 quadrupole couplings lay typically 10% from the measured ones, but small ones can be far off, and in four salts with nearly degenerate d orbitals Fe's Mössbauer splittings were mostly 1.6 to 3 times too large."}, "notes": ["The gradients are for atoms at rest. Vzz is the tensor's principal value of largest size. A coupling is the size of eQVzz/h, for the isotope's tabulated quadrupole moment Q (Stone, IAEA, INDC(NDS)-0833, 2021). A site's number counts its element's sites in the structure's order.", "The gradients are those of the magnetic state, whose order, uneven filling of the orbitals or slight distortion can give a site a gradient or an asymmetry that the structure's symmetry forbids. Where it makes a site's atoms differ, the largest is given. An NQR line leaves out the hyperfine field of that order, which would split it.", "Our tests had no ²H, and no ¹⁴N in a molecule. Where water or a CH₃, NH₃ or NH₄ group turns, a measured coupling is an average, and can be far smaller.", "The remaining notes are on the crystal's structure and ground state.", "Without a U, the gap in r²SCAN+rVV10 of a compound with moments on an open d shell can be several times too narrow.", "r²SCAN+rVV10 can choose the wrong magnetic order, or give one to a crystal that really has none."], "caution": "Some of these results are doubtful; see the notes after them.", "values": {"sites": {"Co": {"Vzz_1e21_V_per_m2": 10.1, "asymmetry": 0.7, "isotope": "59Co", "quadrupole_coupling_size_MHz": 103, "highest_NQR_line_MHz": 20.8}, "C1": {"Vzz_1e21_V_per_m2": -1.31, "asymmetry": 0.58}, "C2": {"Vzz_1e21_V_per_m2": 3.15, "asymmetry": 0.35}, "C3": {"Vzz_1e21_V_per_m2": 3.51, "asymmetry": 0.35}, "C4": {"Vzz_1e21_V_per_m2": -3.65, "asymmetry": 0.78}, "C5": {"Vzz_1e21_V_per_m2": 2.93, "asymmetry": 0.25}, "C6": {"Vzz_1e21_V_per_m2": -3.61, "asymmetry": 0.8}, "O1": {"Vzz_1e21_V_per_m2": -13.9, "asymmetry": 0.69, "isotope": "17O", "quadrupole_coupling_size_MHz": 8.62, "highest_NQR_line_MHz": 2.4}, "O2": {"Vzz_1e21_V_per_m2": -15.3, "asymmetry": 0.61, "isotope": "17O", "quadrupole_coupling_size_MHz": 9.48, "highest_NQR_line_MHz": 2.68}, "O3": {"Vzz_1e21_V_per_m2": -12.5, "asymmetry": 0.78, "isotope": "17O", "quadrupole_coupling_size_MHz": 7.71, "highest_NQR_line_MHz": 2.12}, "O4": {"Vzz_1e21_V_per_m2": -13.1, "asymmetry": 0.8, "isotope": "17O", "quadrupole_coupling_size_MHz": 8.13, "highest_NQR_line_MHz": 2.22}, "N1": {"Vzz_1e21_V_per_m2": -7.12, "asymmetry": 0.77, "isotope": "14N", "quadrupole_coupling_size_MHz": 3.52, "highest_NQR_line_MHz": 3.32}, "N2": {"Vzz_1e21_V_per_m2": -8.43, "asymmetry": 0.6, "isotope": "14N", "quadrupole_coupling_size_MHz": 4.17, "highest_NQR_line_MHz": 3.75}, "N3": {"Vzz_1e21_V_per_m2": -8.27, "asymmetry": 0.42, "isotope": "14N", "quadrupole_coupling_size_MHz": 4.09, "highest_NQR_line_MHz": 3.5}, "N4": {"Vzz_1e21_V_per_m2": -8.05, "asymmetry": 0.37, "isotope": "14N", "quadrupole_coupling_size_MHz": 3.98, "highest_NQR_line_MHz": 3.35}, "N5": {"Vzz_1e21_V_per_m2": 1.87, "asymmetry": 0.17, "isotope": "14N", "quadrupole_coupling_size_MHz": 0.926, "highest_NQR_line_MHz": 0.735}, "H1": {"Vzz_1e21_V_per_m2": 3.3, "asymmetry": 0.13, "isotope": "2H", "quadrupole_coupling_size_MHz": 0.228, "highest_NQR_line_MHz": 0.178}, "H2": {"Vzz_1e21_V_per_m2": 2.8, "asymmetry": 0.05, "isotope": "2H", "quadrupole_coupling_size_MHz": 0.193, "highest_NQR_line_MHz": 0.148}, "H3": {"Vzz_1e21_V_per_m2": 3.44, "asymmetry": 0.14, "isotope": "2H", "quadrupole_coupling_size_MHz": 0.238, "highest_NQR_line_MHz": 0.186}, "H4": {"Vzz_1e21_V_per_m2": 3.72, "asymmetry": 0.11, "isotope": "2H", "quadrupole_coupling_size_MHz": 0.257, "highest_NQR_line_MHz": 0.2}, "H5": {"Vzz_1e21_V_per_m2": 3.19, "asymmetry": 0.11, "isotope": "2H", "quadrupole_coupling_size_MHz": 0.22, "highest_NQR_line_MHz": 0.172}, "H6": {"Vzz_1e21_V_per_m2": 3.28, "asymmetry": 0.14, "isotope": "2H", "quadrupole_coupling_size_MHz": 0.227, "highest_NQR_line_MHz": 0.178}, "H7": {"Vzz_1e21_V_per_m2": 3.6, "asymmetry": 0.12, "isotope": "2H", "quadrupole_coupling_size_MHz": 0.249, "highest_NQR_line_MHz": 0.194}, "H8": {"Vzz_1e21_V_per_m2": 2.77, "asymmetry": 0.06, "isotope": "2H", "quadrupole_coupling_size_MHz": 0.192, "highest_NQR_line_MHz": 0.147}, "H9": {"Vzz_1e21_V_per_m2": 2.84, "asymmetry": 0.06, "isotope": "2H", "quadrupole_coupling_size_MHz": 0.196, "highest_NQR_line_MHz": 0.15}, "H10": {"Vzz_1e21_V_per_m2": 3.71, "asymmetry": 0.13, "isotope": "2H", "quadrupole_coupling_size_MHz": 0.257, "highest_NQR_line_MHz": 0.201}, "H11": {"Vzz_1e21_V_per_m2": 3.35, "asymmetry": 0.12, "isotope": "2H", "quadrupole_coupling_size_MHz": 0.231, "highest_NQR_line_MHz": 0.18}, "H12": {"Vzz_1e21_V_per_m2": 2.65, "asymmetry": 0.15, "isotope": "2H", "quadrupole_coupling_size_MHz": 0.183, "highest_NQR_line_MHz": 0.144}, "H13": {"Vzz_1e21_V_per_m2": 2.68, "asymmetry": 0.08, "isotope": "2H", "quadrupole_coupling_size_MHz": 0.185, "highest_NQR_line_MHz": 0.143}, "Cl1": {"Vzz_1e21_V_per_m2": 6.75, "asymmetry": 0.21, "Vzz_axis": "towards a neighbouring Co", "isotope": "35Cl", "quadrupole_coupling_size_MHz": 13.3, "highest_NQR_line_MHz": 6.72}, "Cl2": {"Vzz_1e21_V_per_m2": 6.5, "asymmetry": 0.27, "Vzz_axis": "at 68° to the line to its nearest atom, an H", "isotope": "35Cl", "quadrupole_coupling_size_MHz": 12.8, "highest_NQR_line_MHz": 6.5}}}, "structure": {"cell": {"a": 6.348, "b": 9.65, "c": 10.966, "alpha": 110.58, "beta": 96.63, "gamma": 105.78}, "sites": [["Co", "2i", 0.0816, 0.1386, 0.2967], ["C", "2i", 0.1843, 0.3444, 0.9106], ["C", "2i", 0.2267, 0.4891, 0.1533], ["C", "2i", 0.2467, 0.4903, 0.028], ["C", "2i", 0.2843, 0.6295, 0.2623], ["C", "2i", 0.3222, 0.6346, 0.0169], ["C", "2i", 0.3741, 0.7718, 0.1286], ["O", "2i", 0.0669, 0.8265, 0.5425], ["O", "2i", 0.2369, 0.1293, 0.1397], ["O", "2i", 0.2426, 0.3809, 0.3805], ["O", "2i", 0.3175, 0.5349, 0.6481], ["N", "2i", 0.0703, 0.1039, 0.7839], ["N", "2i", 0.1077, 0.1842, 0.708], ["N", "2i", 0.1172, 0.2004, 0.9114], ["N", "2i", 0.1808, 0.3359, 0.7855], ["N", "2i", 0.3563, 0.7657, 0.2476], ["H", "2i", 0.0107, 0.8485, 0.4664], ["H", "2i", 0.1632, 0.3806, 0.1662], ["H", "2i", 0.1764, 0.1306, 0.0539], ["H", "2i", 0.231, 0.862, 0.5617], ["H", "2i", 0.2488, 0.4306, 0.4768], ["H", "2i", 0.2659, 0.4673, 0.6957], ["H", "2i", 0.274, 0.6278, 0.6881], ["H", "2i", 0.2741, 0.6375, 0.3621], ["H", "2i", 0.337, 0.6417, 0.9219], ["H", "2i", 0.3932, 0.1336, 0.1449], ["H", "2i", 0.3987, 0.4071, 0.3711], ["H", "2i", 0.3938, 0.8716, 0.3288], ["H", "2i", 0.4322, 0.8876, 0.1274], ["Cl", "2i", 0.2452, 0.8436, 0.8326], ["Cl", "2i", 0.407, 0.1145, 0.4231]], "relaxed_in": "r²SCAN+rVV10", "starting_structure": "a measured one from the Crystallography Open Database"}, "ground_state": {"method": "r²SCAN+rVV10", "program": "dft", "energy_above_hull_meV_per_atom": 184, "magnetic_order": "antiferromagnetic"}, "notes_on_the_results": {"notes": ["By Löwdin's projections, Cl1's p orbital along the axis of Vzz holds 1.82 electrons, and the two across it 1.92 each on average; Cl2's p orbital along the axis of Vzz holds 1.82 electrons, and the two across it 1.93 each on average. These counts move charge from anions to cations, so they compare only between sites with like neighbours, and to about 0.03 electron. In our tests an imbalance of under 0.2 electron followed the gradient poorly.", "Where the asymmetry is near 1, Vzz's sign and axis say little.", "The remaining notes are on the crystal's structure and ground state.", "Its volume ends 5% smaller than in the measured structure from which it began. The calculation leaves out thermal and zero-point expansion."]}, "run_times": {"this_property": ["r²SCAN+rVV10 single point with electric field gradients (124 atoms, 48 k-points, spin-polarised): 7.2 min on 16 vCPUs (Intel Xeon).", "r²SCAN+rVV10 single point (124 atoms, 48 k-points, spin-polarised): 13 min on 16 vCPUs (Intel Xeon).", "Together these used 5.5 vCPU-hours."]}}